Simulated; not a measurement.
{"formula": "Al8SbAs7", "space_group": "F-43m", "property": "point defect", "of": {"defect": "interstitial H"}, "method": {"name": "HSE06 supercell at one k-point, with the atoms relaxed from where r²SCAN left them after a search in PBEsol, and corrected for its size, with r²SCAN's changes of energy in a larger supercell of 128 atoms", "program": "VASP 6.6.1, with our DFT code for the band gap and the permittivities, and pydefect 0.10.1 for the correction", "known_error": "Hydrogen's levels were 0.09 eV from measured ones on average in eight semiconductors; those tests had no larger supercell and no relaxation in the hybrid."}, "notes": ["Only its likeliest places were calculated, so a lower one may have been missed. Only the nearest neighbours are listed, so longer bonds may be left out.", "The remaining notes are on the crystal's structure and ground state.", "The gap in r²SCAN is typically 20 to 30% too narrow, by our tests.", "With spin–orbit coupling a gap in r²SCAN is usually too narrow, so it needn't be nearer the real one than the gap without."], "values": {"host_band_gap_eV": 1.69, "stable_charges": [1, -1], "transition_levels": [{"charges": "+1/-1", "above_valence_band_eV": 0.74, "below_conduction_band_eV": 0.95}]}, "structure": {"cell": {"a": 11.485}, "sites": [["Al", "16e", 0.13, 0.13, 0.13], ["Al", "16e", 0.6246, 0.6246, 0.6246], ["Sb", "4a", 0, 0, 0], ["As", "4b", 0.5, 0.5, 0.5], ["As", "24g", 0.5004, 0.25, 0.25]], "relaxed_in": "r²SCAN", "starting_structure": "an ordered model of a disordered alloy, made by putting other elements into a structure from the Materials Project or the Crystallography Open Database and relaxing it with the learned potential PET-OMat"}, "ground_state": {"method": "r²SCAN", "program": "our DFT code", "energy_above_hull_meV_per_atom": 20, "magnetic_order": "none"}, "notes_on_the_results": {"notes": ["Charges from +1 to −1 were calculated, in a supercell of 64 atoms whose images lie 11.5 Å apart. There, at one mean-value k-point, away from Γ, VASP relaxed 20 defect structures with PBEsol, and then, with r²SCAN, the best at each charge that the defect held. A relaxation stops, often at its first step in the second functional, once it is predicted to gain under 4 meV more in the first or 8 meV in the second, and that gain is counted. One that runs out of steps may have up to 50 meV left. The size correction (after Kumagai and Oba) uses a static permittivity of 10.5.", "VASP then relaxed the perfect cell and two of the defect's structures in HSE06, on the same lattice. The perfect cell's atoms moved by up to 0.01 Å, which gained 0.01 eV, and the defect's structures were given the same moves beforehand. The valence-band top is the perfect cell's highest level, moved by r²SCAN's step from its k-point to the true top. The gap of 1.69 eV is HSE06's by our DFT code on r²SCAN's structure, plus the 0.04 eV by which relaxing widened it at the cell's k-point. These values leave out spin–orbit coupling, which narrows the ground state's gap by 0.12 eV.", "With r²SCAN, VASP also relaxed the states that are stable or nearly so in a larger supercell, of 128 atoms whose images lie 16.2 Å apart, and corrected them likewise. That changed their energies by −0.04 eV at +1 and +0.02 eV at −1. HSE06 wasn't run in that cell, and its energies at those charges are given the same changes.", "As the Fermi level rises through the gap, the defect's charge goes from +1 to −1. (+1/−1) lies 0.74 eV above the valence-band top and 0.95 eV below the conduction-band bottom. It takes more than one electron at once (negative U), and there the charge 0 lies 0.66 eV higher by a hydrogen-like estimate.", "Counting from the valence-band top, the study from r²SCAN's energies, in HSE06's gap of 1.65 eV on r²SCAN's structure, has (+1/−1) at 0.67 eV.", "At a charge of +1, it has 1 As at 1.57 Å and 1 Al at 1.87 Å. At a charge of −1, it has 3 Al at 1.89 to 2.21 Å.", "The defect's own relaxation in HSE06 gained 0.02 eV at +1 and 0.01 eV at −1.", "From H₂ gas at 1000 K and 1 bar, whatever else that would form, H⁺ costs 1.18 eV with the Fermi level at the valence-band top."]}, "run_times": {"this_property": ["Our DFT code, r²SCAN single point (16 atoms, 3×3×3 k-mesh): 7 s on 4 vCPUs (AMD EPYC).", "Our DFT code, HSE06 single point (16 atoms, 4×4×4 k-mesh): 30 s on 16 vCPUs (AMD EPYC).", "Our DFT code, r²SCAN single point with band energies (16 atoms, 4×4×4 k-mesh, bands at 4 k-points): 11 s on 4 vCPUs (AMD EPYC).", "Our DFT code, r²SCAN DFPT Γ-point phonons, permittivity and Born charges with their ground state (16 atoms, 4×4×4 k-mesh, 4×4×4 k-mesh for the density and further k-points of its own for the field's response): 36 s on 16 vCPUs (AMD EPYC).", "pydefect, finite-size charge corrections, 24 runs: 2 to 3 s each on 4 vCPUs, summing to 50 s.", "Its runs, timed or not, include those on the perfect crystal, and the semilocal search for the defect's structures."]}}